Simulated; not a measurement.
{"formula": "ZnPtF6", "space_group": "R-3", "property": "point defect", "of": {"defect": "Dy on Pt's site"}, "method": {"name": "HSE06 supercell at one k-point, with the atoms held where r²SCAN left them after a search in PBEsol, and corrected for its size, with the 4f electrons of Dy held in the core, as many as Dy³⁺ has", "program": "VASP 6.6.1, with our DFT code for the band gap and the permittivities, and pydefect 0.10.1 for the correction", "known_error": "This sort of defect wasn't checked systematically, but donors' levels deeper than 0.1 eV were 0.3 eV from measured ones on average, and anion vacancies' 0.5 eV; any level at which the 4f shell of Dy gains or loses an electron is missing, and so is any charge that needs one; it binds localised holes less deeply than our study in r²SCAN, by up to 2 eV in the widest gaps."}, "notes": ["Charges from +1 to −1 were calculated, in a supercell of 64 atoms whose images lie 9.9 Å apart. There, at one k-point, VASP relaxed six defect structures with PBEsol, and then, with r²SCAN, the best at each charge that the defect held. A relaxation stops, often at its first step in the second functional, once it is predicted to gain under 4 meV more in the first or 8 meV in the second, and that gain is counted. One that runs out of steps may have up to 50 meV left. The size correction (after Kumagai and Oba) uses a static permittivity of 5.3 to 6.1 by axis.", "The 4f electrons of Dy are held in the core, so any band edge, level or trapping that they would bring is left out.", "Only the nearest neighbours are listed, so longer bonds may be left out.", "In such a compound of Pt, HSE06's gap may be too wide as well as too narrow, and the levels' depths err with it.", "The remaining notes are on the crystal's structure and ground state.", "In our tests on compounds of Rh, Ir, Pd, Pt or Au with oxygen or a halogen, the gap in r²SCAN was typically 30 to 50% narrower than HSE06's, which may itself be too wide.", "With spin–orbit coupling a gap in r²SCAN is usually too narrow, so it needn't be nearer the real one than the gap without."], "values": {"host_band_gap_eV": 4.36, "stable_charges": [0, -1], "further_charges_may_be_stable": true, "transition_levels": [{"charges": "0/-1", "above_valence_band_eV": 0.68, "below_conduction_band_eV": 3.69}]}, "structure": {"cell": {"a": 4.971, "c": 13.79}, "sites": [["Zn", "3a", 0, 0, 0], ["Pt", "3b", 0, 0, 0.5], ["F", "18f", 0.0084, 0.3556, 0.2488]], "relaxed_in": "r²SCAN", "starting_structure": "a measured one from the Crystallography Open Database"}, "ground_state": {"method": "r²SCAN", "program": "our DFT code", "energy_above_hull_meV_per_atom": 0, "magnetic_order": "none"}, "notes_on_the_results": {"notes": ["VASP then ran HSE06 on two of the defect's structures and on the perfect cell, with the atoms held. Those are the states that were stable in r²SCAN or might become so, and the hybrid hasn't tested any other charge. The valence-band top is the perfect cell's highest level, moved by r²SCAN's step from its k-point to the true top, and the gap of 4.4 eV is HSE06's by our DFT code. These values leave out spin–orbit coupling, which narrows the ground state's gap by 0.11 eV.", "As the Fermi level rises through the gap, the defect's charge goes from 0 to −1. (0/−1) lies 0.68 eV above the valence-band top and 3.69 eV below the conduction-band bottom. No positive state was found to be stable in the gap (but no starting structure put a second hole into the first one's distortion).", "Counting from the valence-band top, the study from r²SCAN's energies, in the same gap, has (0/−1) at 1.44 eV.", "At a charge of −1, it has 6 F at 2.14 Å, where Pt had 6 F at 1.95 Å. At a charge of 0, with one unpaired electron and 53% of the atoms' spin on one Pt, it has 6 F at 2.16 Å, where Pt had 6 F at 1.95 Å.", "The study in r²SCAN traps a hole 1.44 eV from the valence-band top, at a charge of 0. Methods can differ by half an eV or more on such a carrier, even on one structure."]}, "run_times": {"this_property": ["Our DFT code, r²SCAN single point (8 atoms, 98 k-points): 3 s on 4 vCPUs (Intel Xeon).", "Our DFT code, HSE06 single point with band energies (8 atoms, 98 k-points, bands at 1 k-point): 16 s on 16 vCPUs (Intel Xeon).", "Our DFT code, r²SCAN single point with band energies (8 atoms, 6×6×6 k-mesh, bands at 4 k-points): 5 s on 4 vCPUs (Intel Xeon).", "Our DFT code, r²SCAN DFPT Γ-point phonons, permittivity and Born charges with their ground state (8 atoms, 196 k-points): 1.9 min on 16 vCPUs (Intel Xeon).", "pydefect, finite-size charge corrections, 10 runs: 2 to 3 s each on 4 vCPUs (AMD EPYC), summing to 22 s.", "Its runs, timed or not, include those on the perfect crystal, and the semilocal search for the defect's structures."]}}